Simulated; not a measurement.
{"formula": "La2ScGe2", "space_group": "Immm", "property": "Bader charges", "method": {"name": "r²SCAN, with Bader's analysis of the density", "program": "our DFT code", "known_error": "In our tests on over 100 crystals, our DFT code's and VASP's mean charges of an element differed by 0.01 e in the median, and by about 0.3 e at most, in perchlorates, where our DFT code's match a calculation with all the electrons."}, "notes": ["A Bader charge is not an oxidation state: in a salt it's usually smaller, and in an alloy it also counts how the atoms share the space.", "Our own script averages the atoms' charges, and gives any maximum of the density on a bond between two like atoms of a non-metal or metalloid to those atoms.", "Electrons between the atoms, as in an electride, count as an atom's unless the density has a maximum there.", "The remaining notes are on the crystal's structure and ground state.", "r²SCAN can give a metal moments that are too large, or that the real one lacks, and can choose the wrong order."], "caution": "The crystal's structure or ground state is in some doubt; see the notes after the results.", "values": {"mean_charges_e": {"La": 1.22, "Sc": 1.01, "Ge": -1.73}, "mean_basin_volumes_Å3": {"La": 26.2, "Sc": 18.1, "Ge": 31.1}}, "structure": {"cell": {"a": 4.34, "b": 6.31, "c": 9.694}, "sites": [["La", "4i", 0, 0, 0.2983], ["Sc", "2b", 0, 0.5, 0.5], ["Ge", "4g", 0, 0.2786, 0]], "relaxed_in": "r²SCAN", "starting_structure": "a calculated one from the Alexandria database"}, "ground_state": {"method": "r²SCAN", "program": "our DFT code", "energy_above_hull_meV_per_atom": 68, "magnetic_order": "antiferromagnetic"}, "notes_on_the_results": {"notes": ["The remaining notes are on the crystal's structure and ground state.", "Another structure of this formula, one from Alexandria in space group P4/mbm, lies 7 meV per atom below the crystal.", "In its magnetic order, a distortion shifts atoms by up to 0.01 Å, which is averaged out in the structure that is given."]}, "run_times": {"this_property": ["Our DFT code, r²SCAN single point with Bader charges (10 atoms, 384 k-points, spin-polarised): 72 s on 16 vCPUs (AMD EPYC)."]}}